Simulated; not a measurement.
{"formula": "BaMg2Tl2", "space_group": "I4/mmm", "property": "optical response and colour of a metal", "method": {"name": "r²SCAN", "program": "dft", "known_error": "In our tests on 21 metals, its reflectance near 633 nm missed the measured one by 4 percentage points in the median, but by 19 to 28 in copper, TiN and AuAl₂, and in an earlier test by 38 in VN."}, "notes": ["The spectrum is that of independent particles, without local fields or spin–orbit coupling. The free electrons' damping isn't calculated, but taken as 0.1 eV. The transitions between bands are smeared by 0.1 eV, and their lifetimes, which would smooth peaks and dips, are left out.", "A reflectance is a flat surface's at normal incidence, and the colour is that of its mirror reflection in daylight. They and ε are means over polarisations. The film is free-standing and has that mean ε, and the sunlight is AM1.5G. The sphere is far smaller than the wavelength, and a value for a range is a mean over photon energy. The dip is the lowest clear local minimum from 390 to 750 nm, and its place is only rough.", "The lowest plasmon is taken as the first energy at which ε₁ rises through zero with an ε₂ under 2, or under 5 if that zero is sharp. The strongest peak of energy loss can lie far higher. Over 8 eV ε₁ often grazes zero, so the plasmon can be many eV wide, and another zero could have counted. Its energy hasn't been tested against measurement."], "structure": {"cell": {"a": 4.89, "c": 12.623}, "sites": [["Ba", "2a", 0, 0, 0], ["Mg", "4d", 0, 0.5, 0.25], ["Tl", "4e", 0, 0, 0.3806]], "relaxed_in": "r²SCAN", "starting_structure": "a calculated one from the Open Quantum Materials Database"}, "values": {"unscreened_plasma_energy_of_free_electrons_eV": 4.41, "least_unscreened_plasma_energy_over_polarisations_eV": 4.27, "polarisation_of_plasmon_and_onset": "none, as they are those of the mean ε", "lowest_plasmon_eV": 9.87, "interband_onset_eV": null, "reflectance_percent": {"450 nm": 47, "550 nm": 58, "633 nm": 63, "650 nm": 63}, "permittivity_at_633_nm": {"ε1": -8.9, "ε2": 18}, "dip_in_reflectance": {"wavelength_nm": 400, "reflectance_percent": 43}, "interband_ε2": {"0.5 eV": 30, "0.75 eV": 24, "1 eV": 19, "1.25 eV": 19, "1.5 eV": 28, "2 eV": 17, "3 eV": 9.1, "5 eV": 4.3}, "plasmonic_quality_−ε1/ε2_at_633_nm": 0.49, "colour_CIELAB": {"L*": 81, "a*": 0, "b*": 10, "C*": 10}, "sunlight_absorbed_by_an_opaque_piece_percent": 42, "daylight_through_a_10_nm_film_percent": 31, "width_of_hyperbolic_range_eV": 0.0, "absorption_of_a_small_sphere_in_water_um2_per_um3": {"400 to 700 nm": 21, "700 to 1350 nm": 5.7}, "mean_interband_ε2_from_800_to_2500_nm": 23}, "ground_state": {"method": "r²SCAN", "program": "dft", "energy_above_hull_meV_per_atom": 0, "magnetic_order": "none"}, "notes_on_the_results": {"notes": ["The free electrons' plasma energy is 4.41 eV (4.3 across c and 4.7 along c). The mean ε₁ first rises through zero at 1.14 eV, but with an ε₂ of 19 that is too damped to count as a plasmon. The lowest zero that is sharp, or has little loss, is the plasmon at 9.87 eV.", "Up to 8 eV, the mean ε₂ of the transitions between bands has local peaks of 30 at 1.6 eV and 14 at 3.3 eV. It is already over 1 at 0.3 eV, the lowest energy that is looked at, so no onset is given. A clear window, in which it stays under 1 just above the plasmon, is looked for only where the plasmon lies under 5 eV.", "At 633 nm, by axis, ε is −6.1 + 17i across c and −14 + 20i along c. Depending on the polarisation, it reflects 59% across c and 70% along c, a contrast of 11 points.", "Between 0.5 and 5 eV, a small sphere of it in water absorbs with its most prominent peak at 3.04 eV, where its cross-section for each volume is 33 μm² per μm³ and ε is −3.6 + 6.5i for the polarisation that absorbs most. By 5 eV that cross-section has risen further, to 122. The sphere's plasmon needs ε₁ near −3.5 and a small ε₂.", "From 2.70 eV to 3.26 eV, ε₁ is negative for one polarisation and positive for another, and that is the widest of several such stretches. But to count as hyperbolic it has to be larger in size than ε₂ in both, and no such range is 0.05 eV wide. Within that stretch it comes nearest at 3.12 eV, where ε is 2.3 + 12i across c and −2.0 + 7.3i along c."]}, "run_times": {"this_property": ["r²SCAN single point with independent-particle optics (5 atoms, 400 k-points, 200-point k-mesh for the optics, 76 bands, k·p interpolation between the k-points): 21 s on 4 vCPUs (AMD EPYC)."]}}